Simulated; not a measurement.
{"formula": "BaTe", "space_group": "Fm-3m", "property": "point defect", "of": {"defect": "I on Te's site"}, "method": {"name": "r²SCAN+rVV10 supercell at one k-point, searched from several starting structures in PBEsol, corrected for its size, and set against HSE06's band edges", "program": "VASP 6.6.1, with our DFT code for the band edges and the permittivity, and pydefect 0.10.1 for the correction", "known_error": "Twenty donors' levels were 0.15 eV from measured ones on average, but the seven deeper than 0.1 eV were 0.4 off and the worst 1.4; formation energies were 0.5 eV off for Schottky and Frenkel pairs, nearly all in halides, and a like calculation of neutral oxygen vacancies was 0.8 eV off."}, "notes": ["Charges from +1 to −1 were calculated, in a supercell of 54 atoms whose images lie 14.9 Å apart. There, at one mean-value k-point, away from Γ, VASP relaxed nine defect structures with PBEsol, and then, with r²SCAN+rVV10, the best at each charge that the defect held. A relaxation stops, often at its first step in the second functional, once it is predicted to gain under 4 meV more in the first or 8 meV in the second, and that gain is counted. One that runs out of steps may have up to 50 meV left. The size correction (after Kumagai and Oba) uses a static permittivity of 11.1.", "Only the nearest neighbours are listed, so longer bonds may be left out.", "The remaining notes are on the crystal's structure and ground state.", "The gap in r²SCAN+rVV10 is typically 20 to 30% too narrow, by our tests.", "With spin–orbit coupling a gap in r²SCAN+rVV10 is usually too narrow, so it needn't be nearer the real one than the gap without."], "caution": "Some of these results are doubtful; see the notes after them.", "values": {"host_band_gap_eV": 2.3, "stable_charges": [1, 0], "transition_levels": [{"charges": "+1/0", "above_valence_band_eV": 2.26, "below_conduction_band_eV": 0.04, "kind": "shallow donor"}], "formation_energy_with_fermi_level_at_valence_band_top_eV": {"+1": -2.14, "0": 0.12}, "formation_energy_with_fermi_level_in_mid_gap_eV": -0.99, "growth_for_these_energies": {"favours_the_defect": "most", "chemical_potentials_from_elements_at_0_K_eV": {"I": -3.48, "Te": -4.23}, "in_equilibrium_with": ["solid Ba₆Te₅I from Alexandria"]}}, "structure": {"cell": {"a": 7.016}, "sites": [["Ba", "4a", 0, 0, 0], ["Te", "4b", 0.5, 0.5, 0.5]], "relaxed_in": "r²SCAN+rVV10", "starting_structure": "a measured one from the Crystallography Open Database"}, "ground_state": {"method": "r²SCAN+rVV10", "program": "our DFT code", "energy_above_hull_meV_per_atom": 0, "magnetic_order": "none"}, "notes_on_the_results": {"notes": ["Aligned by the mean electrostatic potential, HSE06's valence-band top lies 0.26 eV below r²SCAN+rVV10's, and its conduction-band bottom 0.21 eV above r²SCAN+rVV10's, whose gap is 1.84 eV with the supercell's settings. These values leave out spin–orbit coupling, which narrows the ground state's gap by 0.26 eV. Unless it is said below, a deep level stays put while those edges move, so its depth changes by that edge's shift.", "The level (+1/0) is shallow: no deeper state of its electron was found by a search that began in PBEsol, and a hydrogen-like model with a calculated band mass of 0.36 free-electron masses binds it by roughly 0.04 eV.", "At a charge of +1, it has 6 Ba at 3.63 Å, where Te had 6 Ba at 3.51 Å.", "At a charge of −1 the extra electrons spread widely from each of the search's usual starting structures that settled in PBEsol, whose conduction band lies too low. So three distorted starting structures were relaxed again at a k-point where that band lies 0.22 eV higher. None gave a settled structure with those electrons localised in the gap. A DX centre isn't ruled out.", "I₂ is taken as no richer than at 1000 K and 1 bar, and all else is at 0 K. With the Fermi level less than 2.14 eV above the valence-band top its energy is below zero, so it would form until it had pushed the Fermi level back."]}, "run_times": {"this_property": ["Our DFT code, r²SCAN single point, 2 runs (2 atoms): 5 s (5×5×5 k-mesh) and 5 s (432 k-points) on 4 vCPUs (AMD EPYC).", "Our DFT code, r²SCAN single point with band energies, 4 runs (2 atoms): from 3 s (5×5×5 k-mesh, bands at 12 k-points) to 5 s (6×6×6 k-mesh, bands at 4 k-points) on 4 vCPUs, summing to 16 s.", "Our DFT code, HSE06 single point with band energies (2 atoms, 5×5×5 k-mesh, bands at 1 k-point): 9 s on 16 vCPUs (AMD EPYC).", "Our DFT code, r²SCAN DFPT Γ-point phonons, permittivity and Born charges with their ground state (2 atoms, 6×6×6 k-mesh, further k-points of its own for the field's response): 11 s on 4 vCPUs (Intel Xeon 6975P-C).", "pydefect, finite-size charge corrections, 8 runs: 2 to 4 s each on 4 vCPUs (Intel Xeon), summing to 23 s.", "Its runs, timed or not, include those on the perfect crystal, and any on an element, but not those behind its hull of competing phases."]}}